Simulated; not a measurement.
{"formula": "K2RuCl2F4", "space_group": "C2/m", "property": "refractive index and optical absorption", "method": {"name": "r²SCAN by independent particles, moved to HSE06's gap, without excitons, local fields, phonons or spin–orbit coupling", "program": "dft", "known_error": "We have no test on magnets, and in our tests on 54 other crystals with direct gaps over 1.2 eV, it missed the refractive index measured below the gap by 3% on average."}, "notes": ["The onsets share the error of HSE06's gap. In our one test on a magnet of a 4d or 5d metal HSE06's gap was about 2 eV wider than the measured one, and in 44 magnetic insulators of 3d metals it missed by 0.7 eV on average.", "The remaining notes are on the crystal's structure and ground state.", "The crystal's structure is within 0.1 Å of space group I4/m.", "r²SCAN can choose the wrong magnetic order, or give one to a crystal that really has none."], "caution": "Some of these results are doubtful; see the notes after them.", "values": {"refractive_index_at_long_wavelengths": 1.61, "electronic_permittivity": 2.59, "refractive_index_at_589_nm": 1.64, "refractive_index_at_589_nm_by_polarisation": {"at 9° from c": 1.57, "nearly perpendicular to the bc plane": 1.57, "along b": 1.78}, "birefringence_at_long_wavelengths": 0.18, "birefringence_at_589_nm": 0.209, "abbe_number": null, "onset_of_direct_absorption_at_1_per_μm_eV": 3.69, "onset_above_band_gap_eV": 1.42, "onset_of_direct_absorption_at_10_per_μm_eV": 4.64, "direct_absorption_at_589_nm_per_μm": 0, "efficiency_of_an_ideal_solar_cell_0.5_μm_thick_by_direct_absorption_percent": 2.4}, "structure": {"cell": {"a": 9.46, "b": 8.723, "c": 6.687, "beta": 134.7}, "sites": [["K", "4g", 0, 0.2495, 0], ["Ru", "2c", 0, 0, 0.5], ["Cl", "4h", 0, 0.2691, 0.5], ["F", "4i", 0.0556, 0, 0.2734], ["F", "4i", 0.2818, 0, 0.8251]], "relaxed_in": "r²SCAN", "starting_structure": "a calculated one from the Alexandria database"}, "ground_state": {"method": "r²SCAN", "program": "dft", "energy_above_hull_meV_per_atom": 0, "magnetic_order": "antiferromagnetic", "kind_of_order_is_decided_in_this_method": false}, "notes_on_the_results": {"notes": ["Every transition is moved up by 1.60 eV, which makes the least direct gap 2.27 eV, as in HSE06. That is also its band gap.", "The transition across r²SCAN's least direct gap is forbidden or nearly so: its Kane energy 2|p|²/m is under 0.01 eV. No transition at that point up to 3.0 eV higher has a mean Kane energy of 1 eV.", "Direct absorption that is under 1 per μm, but can still matter in a thick piece, begins at the least direct gap of 2.27 eV.", "Some polarisation reaches 1 per μm at 2.33 eV, and each has done so by 3.71 eV. But they don't all reach it at once until 5.02 eV.", "Up to 9 eV, the mean ε₂, smoothed by 0.1 eV, has peaks of 1.8 at 4.7 eV, 4.0 at 6.2 eV and 2.8 at 6.9 eV.", "The mean index rises by 0.0203 from 656 to 486 nm, for an Abbe number of 31.7, which doesn't count, since the crystal absorbs at or near those wavelengths.", "Sunlight (AM1.5G) offers 9.4 mA/cm² above the band gap of 2.27 eV, of which a film 500 nm thick on a mirror, with no reflection at its front, absorbs 1.4. With only the radiative loss of a perfect absorber with that gap, a film's efficiency would be 2.4%. That is as uncertain as the absorption near the edge.", "The shift exceeds the gap that it corrects, so the strength of the absorption near the edge is uncertain. Where that absorption is strong, the index is uncertain too, even at long wavelengths. In a magnet one shift for all transitions is crude, and those within an ion's own shell, which colour many such crystals, are missing.", "The remaining notes are on the crystal's structure and ground state.", "The crystal's relaxation began in space group I4/mmm with 9 atoms in the primitive cell, and didn't keep that symmetry.", "The magnetic order is undecided, since the lowest states are too close to rank with confidence.", "The gap depends on the order: in r²SCAN and on the same k-points, another state, with a net moment of 2.0 μB per formula unit, has a gap that is 0.06 eV narrower.", "Without a U, the gap in r²SCAN of a compound with moments on an open d shell can be several times too narrow.", "The ground state leaves out spin–orbit coupling, which is strong on Ru, and can change or remove the moments, and with them the order and any gap."]}, "run_times": {"this_property": ["HSE06 single point with band energies (36 atoms, 12 k-points, bands at 6 k-points, spin-polarised): 2.7 min on 32 vCPUs (Intel Xeon).", "r²SCAN single point with independent-particle optics (36 atoms, 60 k-points, 30-point k-mesh for the optics, 319 bands, k·p interpolation between the k-points, spin-polarised): 2.4 min on 16 vCPUs (Intel Xeon).", "r²SCAN single point with independent-particle optics (36 atoms, 60 k-points, 1 k-point for the optics, 71 empty bands, spin-polarised): 4.7 min on 16 vCPUs (Intel Xeon).", "Together these used 3.3 vCPU-hours."]}}